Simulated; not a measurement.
{"formula": "MoMn4Zn", "space_group": "F-43m", "property": "magnetic ground state among collinear orders", "method": {"name": "r²SCAN", "program": "dft", "known_error": "On metals of V to Ni other than oxides and halides in our tests, it told rightly whether a magnet has a net moment or is an antiferromagnet in 82 of 96, made strong magnets' net moments 14% too large on average, and gave moments to 13 of 22 that have no magnetic order. Its competing phases and elements may have used any of our builds. Put on one zero, their energies agreed within 0.13 meV per atom in nine of ten, but about one magnetic run in fifty ended in another state."}, "notes": ["The moments are spins alone, and a site's is that within a sphere whose radius is about 0.4 of its atom's shortest bond.", "Plain r²SCAN's moments in the antiferromagnetic metals that we tested were about right where the measured ones are large, but 1 to 2 μB too high where those are about 2 μB or less. Plain r²SCAN also gives moments, small or large, to many metals that have no magnetic order."], "caution": "Some of these results are doubtful; see the notes after them.", "values": {"magnetic_order": "antiferromagnetic", "kind_of_order_is_decided_in_this_method": true, "net_moment_μB_per_formula_unit": 0.0, "site_moments_μB": {"Mn": [2.31, -2.31]}, "list_of_orders": [{"order": "the ground state's order (spins opposed in 2/3 of the Mn–Mn pairs at 2.37 Å, none at 2.42 Å and 2/3 at 4.14 Å)", "energy_meV_per_magnetic_atom": -129}, {"order": "spins opposed in 2/3 of the Mn–Mn pairs at 2.37 Å, 2/3 at 2.42 Å and 1/3 at 4.14 Å", "energy_meV_per_magnetic_atom": -101}, {"order": "spins opposed in 2/3 of the Mn–Mn pairs at 2.37 Å, 2/3 at 2.42 Å and 2/3 at 4.14 Å", "energy_meV_per_magnetic_atom": -101}, {"order": "Mn opposed to Mo (spins opposed in none of the Mn–Mn pairs at 2.37 Å, none at 2.42 Å, all of the Mn–Mo pairs at 2.81 Å and none of the Mn–Mn pairs at 4.14 Å) (1.1 μB on Mo and 1.5 μB on Mn)", "energy_meV_per_magnetic_atom": 0}]}, "structure": {"cell": {"a": 6.763}, "sites": [["Mo", "4a", 0, 0, 0], ["Mn", "16e", 0.6237, 0.6237, 0.6237], ["Zn", "4c", 0.25, 0.25, 0.25]], "relaxed_in": "r²SCAN", "starting_structure": "a calculated one from the Alexandria database"}, "ground_state": {"method": "r²SCAN", "program": "dft", "energy_above_hull_meV_per_atom": 241}, "notes_on_the_results": {"notes": ["By their coarse meshes of k-points, the list's energies can be several meV off.", "Spins are opposed in 2/3 of the Mn–Mn pairs at 2.37 Å and in none at 2.42 Å. The spins form (100) layers 1.7 Å apart, two up and two down.", "This is the lowest state found from 25 collinear starts. The list's distances and energies, per Mn, are from rougher runs with fewer k-points, on one structure close to the final one. With the two compared states relaxed and with the full k-points, this state lies 114 meV per Mn below the state that parallel spins led to. Some spins of a parallel start turned over by themselves, so there is no relaxed parallel state to compare with. The list leaves out further states, from −81 up.", "In its magnetic order, a distortion shifts atoms by up to 0.04 Å, which is averaged out in the structure that is given."]}}